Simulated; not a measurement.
{"formula": "Na2(HPO3F)2·5H2O", "space_group": "C2/c", "property": "refractive index and optical absorption", "method": {"name": "r²SCAN+rVV10 by independent particles, moved to HSE06's gap, without excitons, local fields, phonons or spin–orbit coupling", "program": "dft", "known_error": "In our tests on 54 crystals with direct gaps over 1.2 eV, it missed the refractive index measured below the gap by 3% on average, while Abbe numbers were about a quarter too high, and absorption near the edge was often only half the measured."}, "notes": ["Local fields would lower the index and the absorption most for light polarised perpendicular to its chains.", "The onsets share the error of HSE06's gap. In our tests on 19 crystals other than halides to which it gave over 6 eV, HSE06 missed the measured gap, mostly an edge of absorption, by 0.65 eV on average, and was usually too narrow.", "The remaining notes are on the crystal's structure and ground state.", "The gap in r²SCAN+rVV10 is typically 20 to 30% too narrow, by our tests."], "values": {"refractive_index_at_long_wavelengths": 1.44, "electronic_permittivity": 2.06, "refractive_index_at_589_nm": 1.44, "refractive_index_at_589_nm_by_polarisation": {"nearly perpendicular to the ab plane": 1.43, "along b": 1.44, "at 10° from a": 1.46}, "birefringence_at_long_wavelengths": 0.036, "birefringence_at_589_nm": 0.037, "abbe_number": 90, "onset_of_direct_absorption_at_1_per_μm_eV": 7.67, "onset_above_band_gap_eV": 0.35, "onset_of_direct_absorption_at_10_per_μm_eV": 9.29, "direct_absorption_at_589_nm_per_μm": 0, "efficiency_of_an_ideal_solar_cell_0.5_μm_thick_by_direct_absorption_percent": 0.0}, "structure": {"cell": {"a": 19.17, "b": 5.166, "c": 12.349, "beta": 110.48}, "sites": [["Na", "8f", 0.02, 0.0876, 0.3802], ["H", "8f", 0.0406, 0.4448, 0.7584], ["H", "8f", 0.0836, 0.3738, 0.0152], ["H", "8f", 0.1133, 0.1293, 0.0884], ["H", "8f", 0.1531, 0.3955, 0.4374], ["H", "8f", 0.1568, 0.2666, 0.554], ["H", "8f", 0.2326, 0.51, 0.812], ["P", "8f", 0.164, 0.1607, 0.7842], ["O", "4e", 0, 0.435, 0.25], ["O", "8f", 0.0676, 0.2056, 0.0354], ["O", "8f", 0.0849, 0.112, 0.7695], ["O", "8f", 0.1233, 0.3469, 0.4835], ["O", "8f", 0.1831, 0.4522, 0.8171], ["O", "8f", 0.19, 0.0774, 0.6875], ["F", "8f", 0.2151, 0.0135, 0.895]], "relaxed_in": "r²SCAN+rVV10", "starting_structure": "a calculated one from the Materials Project"}, "ground_state": {"method": "r²SCAN+rVV10", "program": "dft", "energy_above_hull_meV_per_atom": 8, "magnetic_order": "none"}, "notes_on_the_results": {"notes": ["Every transition is moved up by 1.31 eV, which makes the least direct gap 7.33 eV, as in HSE06. That is also its band gap.", "The transition across r²SCAN+rVV10's least direct gap, at Γ, is forbidden or nearly so: its Kane energy 2|p|²/m is under 0.01 eV. The first transition at that point whose mean Kane energy is 1 eV or more lies 1.99 eV higher.", "Direct absorption that is under 1 per μm, but can still matter in a thick piece, begins at the least direct gap of 7.33 eV.", "Some polarisation reaches 1 per μm at 7.53 eV, and at 8.12 eV all of them do, a spread of 0.59 eV. The first polarisation lies at 3° from c and the last at 44° from a, 70° apart.", "Up to 14 eV, the mean ε₂, smoothed, has a peak of 2.2 at 12.2 eV."]}, "run_times": {"this_property": ["HSE06 single point with band energies (58 atoms, 10 k-points, bands at 4 k-points): 42 s on 16 vCPUs (AMD EPYC).", "r²SCAN+rVV10 single point with independent-particle optics, 2 runs (58 atoms, 36 k-points): 27 s (1 k-point for the optics, 101 empty bands) and 9.4 min (148 empty bands) on 16 vCPUs (AMD EPYC).", "Together these used 2.8 vCPU-hours."]}}